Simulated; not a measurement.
{"formula": "Ag2Cr2O7", "space_group": "P-1", "property": "relaxed structure and formation energy", "method": {"name": "r²SCAN", "program": "dft", "known_error": "On oxides and halides in our tests, it missed measured formation enthalpies by 0.07 eV per atom and volumes by 1% on average. Its competing phases and elements may have used any of our builds. Put on one zero, their energies agreed within 0.13 meV per atom in nine of ten, but about one magnetic run in fifty ended in another state."}, "notes": ["The hull is built from a list of measured and predicted phases of these elements, in the same method. Most of those were relaxed by a learned potential and then loosely by DFT, which in a few left the potential's cell as it was.", "In our tests the cohesive energies of 22 transition metals missed by 0.4 eV per atom on average, and a compound carries its elements' errors in proportion.", "A label such as Ag1 counts that element's sites, in the structure's order.", "A crystal with this formula and space group has been made, but this one began from another, predicted structure, and needn't have the same arrangement of atoms.", "The formation energy is relative to fcc Ag, antiferromagnetic bcc Cr and O₂ molecules.", "The gap in r²SCAN is typically 20 to 30% too narrow, by our tests."], "caution": "Some of these results are doubtful; see the notes after them.", "structure": {"cell": {"a": 6.791, "b": 6.983, "c": 7.046, "alpha": 66.88, "beta": 81.02, "gamma": 81.09}, "sites": [["Ag", "2i", 0.0636, 0.2349, 0.2458], ["Ag", "2i", 0.3572, 0.4065, 0.7275], ["Cr", "2i", 0.1324, 0.729, 0.2455], ["Cr", "2i", 0.406, 0.8736, 0.8158], ["O", "2i", -0.0172, 0.6178, 0.1671], ["O", "2i", 0.0125, 0.8549, 0.3854], ["O", "2i", 0.2524, 0.9105, 0.0274], ["O", "2i", 0.2826, 0.745, 0.7323], ["O", "2i", 0.304, 0.5548, 0.369], ["O", "2i", 0.4403, 0.1052, 0.6522], ["O", "2i", 0.3842, 0.2617, 0.0973]], "relaxed_in": "r²SCAN", "before_relaxation": {"source": "a calculated one from the Alexandria database", "space_group": "P-1", "cell": {"a": 6.998, "b": 7.086, "c": 8.033, "alpha": 70.43, "beta": 77.91, "gamma": 81.48}, "sites": [["Ag", "2i", 0.0653, 0.2145, 0.2998], ["Ag", "2i", 0.3289, 0.407, 0.7022], ["Cr", "2i", 0.1674, 0.7136, 0.2648], ["Cr", "2i", 0.3885, 0.852, 0.8298], ["O", "2i", 0.0075, 0.566, 0.2566], ["O", "2i", 0.0587, 0.8697, 0.3766], ["O", "2i", 0.266, 0.8589, 0.0465], ["O", "2i", 0.2673, 0.7135, 0.7626], ["O", "2i", 0.3439, 0.5707, 0.3668], ["O", "2i", 0.3813, 0.0847, 0.6974], ["O", "2i", 0.3838, 0.2427, 0.1583]]}}, "values": {"formation_energy_eV_per_atom": -1.382, "energy_above_hull_meV_per_atom": 0, "cohesive_energy_eV_per_atom": 4.35, "band_gap_eV": 1.52, "gap_is_direct": false, "least_direct_gap_eV": 1.57, "density_g_per_cm3": 4.75, "volume_Å3_per_atom": 13.72, "magnetic_order": "none", "dimensions_of_bonding": 3, "is_polar": false, "nearest_neighbours_Å": {"Cr–O": 1.6, "Ag–O": 2.27}, "neighbours": {"Ag1": "6 O at 2.27 to 2.73 Å [1 more O at 3.22 Å]", "Ag2": "6 O at 2.32 to 2.42 Å [AgO₆ octahedron, angles 81 to 100°]", "Cr1 and Cr2": "4 O at 1.60 to 1.76 Å [CrO₄ tetrahedron, uneven bonds, angles 105 to 114°]", "O1": "1 Cr at 1.64 Å and 3 Ag (1 at 2.32, 1 at 2.50 and 1 at 2.73 Å)", "O2, O4, O5 and O7": "1 Cr at 1.62 to 1.64 Å and 2 Ag at 2.27 to 2.50 Å", "O3": "2 Cr at 1.74 and 1.76 Å (130° apart)", "O6": "1 Cr at 1.60 Å and 1 Ag at 2.33 Å (Cr–O–Ag 124°)"}, "shortest_distances_of_other_pairs_Å": {"Cr–Cr": 3.17, "Ag–Ag": 3.36, "Ag–Cr": 3.46}, "lowest_mixture_of_other_formulas": [{"formula": "Ag2CrO4", "space_group": "Pnma", "share_of_atoms": 0.509, "formation_energy_eV_per_atom": -1.17, "structure_is_from": "the Materials Project"}, {"formula": "AgCr3O8", "space_group": "C2/m", "share_of_atoms": 0.436, "formation_energy_eV_per_atom": -1.752, "structure_is_from": "the Materials Project"}, {"formula": "O2", "space_group": "C2/m", "share_of_atoms": 0.054, "formation_energy_eV_per_atom": -0.028, "structure_is_from": "the Materials Project"}], "energy_above_that_mixture_meV_per_atom": -21}, "measured": ["Measured: density 4.77 g/cm³ (298 K).", "Measured: density 4.77 g/cm³.", "Measured: formation enthalpy -1218 kJ/mol, or -1.148 eV/atom (298 K).", "Measured: formation enthalpy -1218 kJ/mol (298 K).", "Measured: volume 13.74 Å³/atom (diffraction)."], "notes_on_the_results": {"notes": ["DFT reaches this structure both by itself and after a learned potential has taken the relaxation's first steps. No distortion of lower symmetry was looked for, except any that an order of spins or orbitals brings, so the crystal may be unstable against one.", "The crystal's relaxation moved far from the starting structure.", "Through its 6 O, Ag1 shares edges with 4 Ag, and corners with 6 Cr. Through its 6 O, Ag2 shares edges with 3 Ag, and corners with 6 Cr. Through its 4 O, Cr1 shares corners with 7 Ag and 1 Cr (Cr–O–Cr 130°). Through its 4 O, Cr2 shares corners with 5 Ag and 1 Cr (Cr–O–Cr 130°).", "Another structure of this formula, one from the Materials Project in space group P-1 too, lies 2 meV per atom above the crystal, which counts as a tie, and its volume is about 3% smaller.", "No lower state came from starting with parallel or opposed spins.", "The band gap is indirect, from a point near k = (0, 0.59, 0.33) to a point near k = (−0.2, 0.23, 0.39). The least direct gap lies at a point near k = (−0.1, 0.33, 0.5). Here k is in the reciprocal axes of the conventional cell."]}, "run_times": {"relaxation_and_ground_state": ["The learned potential PET-OMat, first guess at the structure, which DFT may not use (22 atoms): 15 s on 4 vCPUs (AMD EPYC).", "r²SCAN single point, 9 runs: from 10 s (22 atoms, 36 k-points, spin-polarised) to 44 s (44 atoms, 32 k-points, spin-polarised, light settings) on 16 vCPUs, summing to 3.7 min.", "r²SCAN single point (22 atoms, 3×3×3 k-mesh, light settings): 13 s on 4 vCPUs (Intel Xeon).", "r²SCAN relaxation, 4 runs (22 atoms): from 8 s (3×3×3 k-mesh, 2 steps) to 27 s (36 k-points, 10 steps) on 16 vCPUs (Intel Xeon), summing to 61 s.", "r²SCAN single point with band energies, 3 runs (22 atoms, 36 k-points): from 11 s (bands at 30 k-points) to 19 s (bands at 126 k-points) on 16 vCPUs (Intel Xeon), summing to 44 s.", "Together these used 89 vCPU-minutes."]}}